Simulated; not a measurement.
{"formula": "Hf2Se3S", "space_group": "P-3m1", "property": "electronic permittivity and Born charges", "method": {"name": "HSE06 perturbation theory, with the ions held, on the structure from r²SCAN+rVV10", "program": "dft", "known_error": "In our tests of HSE06 on 19 crystals without moments, the electronic permittivity was typically 2% from the measured one, and at worst 35% too low."}, "notes": ["The indices and the reflectance, at normal incidence, hold well below the gap and above the vibrations, and the polarisability is by Clausius and Mossotti's relation. A single permittivity is a mean over directions, and the single index and the reflectance follow from the mean electronic permittivity. The principal indices are listed lowest first, and the birefringence is their spread.", "Tensors have x along a and y in the plane of a and b, and a Born tensor is that of the atom at its site's listed position, with a row for each direction of the field. An element's sites are numbered in the structure's order.", "The structure's stability wasn't tested in HSE06.", "The values leave out spin–orbit coupling.", "The remaining notes are on the crystal's structure and ground state.", "With spin–orbit coupling a gap in r²SCAN+rVV10 is usually too narrow, so it needn't be nearer the real one than the gap without."], "caution": "Some of these results are doubtful; see the notes after them.", "values": {"electronic_permittivity": 8.23, "refractive_index": 2.87, "principal_refractive_indices": [2.307, 3.113, 3.113], "birefringence": 0.806, "reflectance_below_the_gap": 0.233, "electronic_polarisability_Å3_per_formula_unit": 24.9, "electronic_permittivity_tensor": [[9.69, 0, 0], [0, 9.69, 0], [0, 0, 5.32]], "born_charges_e": [{"site": "Hf1", "mean": 5.07, "tensor": [[6.65, 0, 0], [0, 6.65, 0], [0, 0, 1.93]]}, {"site": "Hf2", "mean": 5.0, "tensor": [[6.84, 0, 0], [0, 6.33, -0.13], [0, -0.15, 1.82]]}, {"site": "Se", "mean": -2.46, "tensor": [[-3.31, 0.11, 0], [0.11, -3.19, 0], [-0.06, 0.03, -0.9]]}, {"site": "S", "mean": -2.64, "tensor": [[-3.45, 0, 0], [0, -3.45, 0], [0, 0, -1.01]]}]}, "structure": {"cell": {"a": 7.438, "c": 6.157}, "sites": [["Hf", "1a", 0, 0, 0], ["Hf", "3e", 0.5, 0, 0], ["Se", "6i", 0.1664, 0.8336, 0.2564], ["S", "2d", "1/3", "2/3", 0.7757]], "relaxed_in": "r²SCAN+rVV10", "starting_structure": "a calculated one from the Alexandria database"}, "ground_state": {"method": "r²SCAN+rVV10", "program": "dft", "energy_above_hull_meV_per_atom": 3, "magnetic_order": "none"}, "notes_on_the_results": {"notes": ["The DFT code puts the error of ε∞ from its k-points at 0.37, or 4.5% of its mean, which is within the 5% that we allow.", "Where the gap without exact exchange is narrow or closed, as it is here, HSE06's electronic permittivity can be far off.", "The remaining notes are on the crystal's structure and ground state.", "At its size, the gap in r²SCAN+rVV10 is typically 20 to 40% too narrow, by our tests, and can be under half the real one."]}, "run_times": {"this_property": ["HSE06 single point (12 atoms, 36 k-points): 27 s on 16 vCPUs (AMD EPYC).", "HSE06 DFPT permittivity and Born charges with their ground state (12 atoms, 36 k-points, 6×6×6 k-mesh for the field's response in a reduced basis, 2×2×2 k-mesh for the exact exchange in that response): 25 min on 32 vCPUs (AMD EPYC).", "Together these used 13 vCPU-hours."]}}